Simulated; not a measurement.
{"formula": "Np2AuSb4", "space_group": "P-4m2", "property": "Bader charges", "method": {"name": "r²SCAN+rVV10, with Bader's analysis of the density", "program": "our DFT code", "known_error": "In our tests on over 100 crystals, our DFT code's and VASP's mean charges of an element differed by 0.01 e in the median, and by about 0.3 e at most, in perchlorates, where our DFT code's match a calculation with all the electrons."}, "notes": ["Sites are numbered by element in the order of the structure's list, and are given only where an element's atoms differ by 0.05 e or more.", "A Bader charge is not an oxidation state: in a salt it's usually smaller, and in an alloy it also counts how the atoms share the space.", "Our own script averages the atoms' charges, and gives any maximum of the density on a bond between two like atoms of a non-metal or metalloid to those atoms.", "Electrons between the atoms, as in an electride, count as an atom's unless the density has a maximum there.", "The values leave out spin–orbit coupling.", "The remaining notes are on the crystal's structure and ground state.", "A partly filled 5f shell has several states in r²SCAN, and a calculation can end in one that is up to 0.1 eV per atom above the lowest, with another gap and another ranking of the magnetic orders. In our tests, r²SCAN's volumes for metals with moments on uranium, plutonium or americium ran from 6% too small to 15% too large.", "The ground state's moments on neptunium are the spins alone, without the orbital moments that spin–orbit coupling brings. The real moments on neptunium, and their order, may be quite different, and in many such metals they vanish.", "DFT can miss strong correlation in the 5f bands of neptunium, so the real states at the Fermi level may be quite different.", "r²SCAN+rVV10 can give a metal moments that are too large, or that the real one lacks, and can choose the wrong order."], "caution": "The crystal's structure or ground state is in some doubt; see the notes after the results.", "values": {"mean_charges_e": {"Np": 1.46, "Au": -0.94, "Sb": -0.5}, "charges_of_unlike_sites_e": {"Sb1": -0.52, "Sb2": -0.46, "Sb3": -0.5}, "mean_basin_volumes_Å3": {"Np": 22.4, "Au": 24.7, "Sb": 29.5}}, "structure": {"cell": {"a": 4.393, "c": 9.728}, "sites": [["Np", "2g", 0, 0.5, 0.2438], ["Au", "1a", 0, 0, 0], ["Sb", "1c", 0.5, 0.5, 0.5], ["Sb", "1d", 0, 0, 0.5], ["Sb", "2g", 0, 0.5, 0.8359]], "relaxed_in": "r²SCAN+rVV10", "starting_structure": "a calculated one from the Alexandria database"}, "ground_state": {"method": "r²SCAN+rVV10", "program": "our DFT code", "energy_above_hull_meV_per_atom": 0, "magnetic_order": "antiferromagnetic", "kind_of_order_is_decided_in_this_method": false}, "notes_on_the_results": {"notes": ["The remaining notes are on the crystal's structure and ground state.", "The magnetic order is undecided, since the lowest states are too close to rank with confidence."]}, "run_times": {"this_property": ["Our DFT code, r²SCAN+rVV10 single point with Bader charges (7 atoms, 486 k-points, spin-polarised): 1.7 min on 16 vCPUs (Intel Xeon)."]}}